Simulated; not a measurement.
{"formula": "LiPbWF8", "space_group": "I-4", "property": "band gap", "method": {"name": "HSE06, without phonons or spin–orbit coupling", "program": "dft", "known_error": "In our one test on a magnet of a 4d or 5d metal HSE06's gap was about 2 eV wider than the measured one, and in 44 magnetic insulators of 3d metals it missed by 0.7 eV on average."}, "notes": ["The least direct gap is taken within one spin.", "Spin–orbit coupling, which is left out, may narrow this gap.", "In our tests on 186 insulators with lead, it took 0.3 eV off the gap in the median, and up to 1.4.", "Excitations within a partly filled d shell can absorb light far below this gap.", "An atomic sphere holds only a third to three quarters of a 4d or 5d ion's spin.", "Coordinates of k are in the reciprocal axes of the conventional cell.", "The remaining notes are on the crystal's structure and ground state.", "The gap in r²SCAN+U may be too narrow, but a U on Mo or W can also open a gap in a crystal that is really a metal.", "The magnetic orders were compared without spin–orbit coupling, which is strong on W, and can change which is lowest.", "r²SCAN+U can choose the wrong magnetic order, or give one to a crystal that really has none.", "A U can give moments to a compound with one d electron that really has none, as it does the metal SrVO₃, and VO₂, whose ions really pair."], "caution": "The crystal's structure or ground state is in some doubt; see the notes after the results.", "values": {"band_gap_eV": 3.12, "gap_type": "indirect", "valence_top_at": "zone-boundary point k = (0, 0, 1)", "conduction_bottom_at": "zone-boundary point k = (0.5, 0.5, 0)", "least_direct_gap_eV": 3.26, "least_direct_gap_at": "zone-boundary point k = (0.5, 0.5, 0)", "band_gap_with_spin_orbit_eV": null, "sizes_of_the_largest_moments_within_atomic_spheres_μB": {"W": 0.5}}, "structure": {"cell": {"a": 5.104, "c": 11.41}, "sites": [["Li", "2a", 0, 0, 0], ["Pb", "2c", 0, 0.5, 0.25], ["W", "2b", 0, 0, 0.5], ["F", "8g", 0.132, 0.1955, 0.6375], ["F", "8g", 0.1906, 0.7124, 0.0607]], "relaxed_in": "r²SCAN+U (U = 3 eV on W)", "starting_structure": "a calculated one, made by putting other elements into a structure from the Materials Project or the Crystallography Open Database and relaxing it with the learned potential PET-OMat"}, "ground_state": {"method": "r²SCAN+U", "program": "dft", "energy_above_hull_meV_per_atom": 21, "band_gap_eV": 3.0, "band_gap_with_spin_orbit_eV": 2.77, "magnetic_order": "ferromagnetic", "kind_of_order_is_decided_in_this_method": false}, "notes_on_the_results": {"notes": ["Both edges belong to the majority spin.", "HSE06 with spin–orbit coupling isn't set up here for magnets. The change that the coupling makes in r²SCAN+U would leave a gap of 2.90 eV, but what it does to this partly filled shell there needn't hold in HSE06.", "The remaining notes are on the crystal's structure and ground state.", "The magnetic order is undecided, since the lowest states are too close to rank with confidence.", "The gap depends on the order: in r²SCAN+U and on the same k-points, another state, with opposed spins and no net moment, has a gap that is 0.17 eV wider."]}, "run_times": {"this_property": ["HSE06 single point, 2 runs (11 atoms, 4×4×4 k-mesh, spin-polarised): 39 to 67 s each on 16 vCPUs.", "PBEsol+U single point, 2 runs (11 atoms, 16 k-points, spin-polarised): 5 to 6 s each on 4 vCPUs.", "PBEsol+U search for the lowest filling of the orbitals (11 atoms, 16 k-points, spin-polarised, light settings): 6 s on 4 vCPUs (Intel Xeon 6975P-C).", "Together these used 29 vCPU-minutes."]}}